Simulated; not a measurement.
{"formula": "CaFeNiP2", "space_group": "I-4m2", "property": "band gap", "method": {"name": "HSE06, without phonons or spin–orbit coupling", "program": "dft", "known_error": "In our tests HSE06 closed several narrow gaps, of up to 0.3 eV, and an optical one of 0.75 eV. A zero can also be false where the real crystal has a lower symmetry."}, "notes": ["The run keeps the crystal's symmetry, so it could miss a gap that needs orbitals or charges to order.", "The remaining notes are on the crystal's structure and ground state.", "r²SCAN puts the magnetic metals Cr, Fe and Co too low in energy beside many of their compounds, so one that has been made can seem unstable, most of all where that element is among its competing phases.", "r²SCAN can give a metal moments that are too large, or that the real one lacks, and can choose the wrong order."], "structure": {"cell": {"a": 3.878, "c": 9.858}, "sites": [["Ca", "2a", 0, 0, 0], ["Fe", "2c", 0, 0.5, 0.25], ["Ni", "2d", 0, 0.5, 0.75], ["P", "4e", 0, 0, 0.3668]], "relaxed_in": "r²SCAN", "starting_structure": "a calculated one from the Open Quantum Materials Database"}, "values": {"band_gap_eV": 0.0}, "ground_state": {"method": "r²SCAN", "program": "dft", "energy_above_hull_meV_per_atom": 3, "band_gap_eV": 0.0, "magnetic_order": "antiferromagnetic"}, "run_times": {"this_property": ["HSE06 single point with band energies (10 atoms, 90 k-points, bands at 11 k-points, spin-polarised): 38 s on 16 vCPUs (AMD EPYC).", "HSE06 single point (10 atoms, 90 k-points, spin-polarised): 25 s on 16 vCPUs (AMD EPYC).", "Together these used 17 vCPU-minutes."]}}